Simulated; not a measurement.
{"formula": "Gd3Co", "space_group": "Pnma", "property": "magnetic ground state among collinear orders", "method": {"name": "r²SCAN", "program": "dft", "known_error": "On metals of V to Ni other than oxides and halides in our tests, it told rightly whether a magnet has a net moment or is an antiferromagnet in 82 of 96, made strong magnets' net moments 14% too large on average, and gave moments to 13 of 22 that have no magnetic order. Its competing phases and elements may have used any of our builds. Put on one zero, their energies agreed within 0.13 meV per atom in nine of ten, but about one magnetic run in fifty ended in another state."}, "notes": ["The moments are spins alone, and a site's is that within a sphere whose radius is about 0.4 of its atom's shortest bond.", "A label such as Gd1 counts that element's sites, in the structure's order.", "r²SCAN puts the magnetic metals Cr, Fe and Co too low in energy beside many of their compounds, so one that has been made can seem unstable, most of all where that element is among its competing phases.", "Plain r²SCAN's moments in the antiferromagnetic metals that we tested were about right where the measured ones are large, but 1 to 2 μB too high where those are about 2 μB or less. Plain r²SCAN also gives moments, small or large, to many metals that have no magnetic order."], "caution": "Some of these results are doubtful; see the notes after them.", "values": {"magnetic_order": "antiferromagnetic", "kind_of_order_is_decided_in_this_method": false, "net_moment_μB_per_formula_unit": 0.0, "site_moments_μB": {"Gd1": [7.27, -7.27], "Gd2": [7.23, -7.23], "Co": [1.14, -1.14]}, "list_of_orders": [{"order": "Co opposed to Gd (spins opposed in none of the Co–Co pairs at 4.28 Å, none at 5.20 Å, none at 5.22 Å, none of the Gd2–Gd2 pairs at 3.51 Å, none at 3.55 Å, none of the Gd1–Gd2 pairs at 3.58 Å, none of the Gd2–Gd2 pairs at 3.62 Å and all of the Co–Gd1 pairs at 2.65 Å)", "energy_meV_per_magnetic_atom": 0}, {"order": "the ground state's order (spins opposed in none of the Co–Co pairs at 4.28 Å, none at 5.20 Å, all at 5.22 Å, none of the Gd2–Gd2 pairs at 3.51 Å, all at 3.55 Å, none of the Gd1–Gd2 pairs at 3.58 Å, half of the Gd2–Gd2 pairs at 3.62 Å and all of the Co–Gd1 pairs at 2.65 Å)", "energy_meV_per_magnetic_atom": 6.4}, {"order": "spins opposed in none of the Co–Co pairs at 4.28 Å, none at 5.20 Å, all at 5.22 Å, none of the Gd2–Gd2 pairs at 3.51 Å, all at 3.55 Å, 1/4 of the Gd1–Gd2 pairs at 3.58 Å, half of the Gd2–Gd2 pairs at 3.62 Å and 3/4 of the Co–Gd1 pairs at 2.65 Å", "energy_meV_per_magnetic_atom": 19.9}, {"order": "spins opposed in all of the Co–Co pairs at 4.28 Å, all at 5.20 Å, all at 5.22 Å, none of the Gd2–Gd2 pairs at 3.51 Å, all at 3.55 Å, all of the Gd1–Gd2 pairs at 3.58 Å, half of the Gd2–Gd2 pairs at 3.62 Å and none of the Co–Gd1 pairs at 2.65 Å (0.8 μB on Co)", "energy_meV_per_magnetic_atom": 34}]}, "structure": {"cell": {"a": 6.927, "b": 9.771, "c": 6.319}, "sites": [["Gd", "4c", 0.0367, 0.25, 0.1377], ["Gd", "8d", 0.1735, 0.0687, 0.6789], ["Co", "4c", 0.3858, 0.25, 0.9491]], "relaxed_in": "r²SCAN", "starting_structure": "a measured one from the Crystallography Open Database"}, "ground_state": {"method": "r²SCAN", "program": "dft", "energy_above_hull_meV_per_atom": 26}, "notes_on_the_results": {"notes": ["By their coarse meshes of k-points, the list's energies can be several meV off.", "The magnetic order is undecided, since the lowest states are too close to rank with confidence. One of them has a net moment of 23.0 μB per formula unit, and the values are for another. Co spins are parallel out to 5.14 Å, and opposed in all of the Co–Co pairs at 5.18 Å and in all at 6.11 Å. Gd spins are parallel out to 3.54 Å, and opposed in all of the Gd2–Gd2 pairs at 3.56 Å and in half at 3.59 Å.", "This is the lowest state found from 82 collinear starts. The list's distances and energies, per Gd or Co atom, are from rougher runs with fewer k-points, on the structure relaxed from parallel spins. With the two compared states relaxed and with the full k-points, this state lies 2.8 meV per Gd or Co atom below the state that parallel spins led to. The order that is lowest in the list ends 2.8 meV per Gd or Co atom above this one. Some spins of a parallel start turned over by themselves, so there is no relaxed parallel state to compare with. The list leaves out further states, from +22 up."]}}